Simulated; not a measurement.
{"formula": "NaCuSe3", "space_group": "C2/c", "property": "Bader charges", "method": {"name": "r²SCAN, with Bader's analysis of the density", "program": "our DFT code", "known_error": "In our tests on over 100 crystals, our DFT code's and VASP's mean charges of an element differed by 0.01 e in the median, and by about 0.3 e at most, in perchlorates, where our DFT code's match a calculation with all the electrons."}, "notes": ["Sites are numbered by element in the order of the structure's list, and are given only where an element's atoms differ by 0.05 e or more.", "A Bader charge is not an oxidation state: in a salt it's usually smaller, and in an alloy it also counts how the atoms share the space.", "Our own script averages the atoms' charges, and gives any maximum of the density on a bond between two like atoms of a non-metal or metalloid to those atoms.", "Electrons between the atoms, as in an electride, count as an atom's unless the density has a maximum there."], "values": {"mean_charges_e": {"Na": 0.88, "Cu": 0.44, "Se": -0.44}, "charges_of_unlike_sites_e": {"Se1": -0.33, "Se2": -0.49}, "mean_basin_volumes_Å3": {"Na": 10.9, "Cu": 13.2, "Se": 31.1}}, "structure": {"cell": {"a": 7.869, "b": 8.69, "c": 7.282, "beta": 109.31}, "sites": [["Na", "4e", 0, 0.2184, 0.25], ["Cu", "4e", 0, 0.5648, 0.25], ["Se", "4e", 0, 0.8534, 0.25], ["Se", "8f", 0.1998, 0.4805, 0.0787]], "relaxed_in": "r²SCAN", "starting_structure": "a calculated one from the Alexandria database"}, "ground_state": {"method": "r²SCAN", "program": "our DFT code", "energy_above_hull_meV_per_atom": 78, "magnetic_order": "none"}, "run_times": {"this_property": ["Our DFT code, r²SCAN single point with Bader charges (10 atoms, 384 k-points): 25 s on 16 vCPUs (Intel Xeon)."]}}